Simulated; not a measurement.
{"formula": "AuAs3", "space_group": "Pmm2", "property": "electric field gradients and quadrupole couplings", "method": {"name": "r²SCAN", "program": "dft", "known_error": "These runs use's own PAW data, which differ from the ground state's."}, "notes": ["The gradients are for atoms at rest. Vzz is the tensor's principal value of largest size. A coupling is the size of eQVzz/h, for the isotope's tabulated quadrupole moment Q (Stone, IAEA, INDC(NDS)-0833, 2021). A site's number counts its element's sites in the structure's order.", "Spin–orbit coupling is left out, which can move the gradients at and beside Au. In our tests it moved some heavy elements' by next to nothing, and Bi's in Bi₂Se₃ by over half."], "caution": "Some of these results are doubtful; see the notes after them.", "values": {"sites": {"Au": {"Vzz_1e21_V_per_m2": 7.1, "asymmetry": 0.04, "Vzz_axis": "along a", "isotope": "197Au", "quadrupole_coupling_size_MHz": 93.9, "highest_NQR_line_MHz": 47.0}, "As1": {"Vzz_1e21_V_per_m2": 4.38, "asymmetry": 0.55, "isotope": "75As", "quadrupole_coupling_size_MHz": 32.9, "highest_NQR_line_MHz": 17.3}, "As2": {"Vzz_1e21_V_per_m2": -5.73, "asymmetry": 0.95, "isotope": "75As", "quadrupole_coupling_size_MHz": 43.1, "highest_NQR_line_MHz": 24.6}, "As3": {"Vzz_1e21_V_per_m2": 2.93, "asymmetry": 0.19, "isotope": "75As", "quadrupole_coupling_size_MHz": 22.0, "highest_NQR_line_MHz": 11.1}}}, "structure": {"cell": {"a": 3.667, "b": 5.354, "c": 4.072}, "sites": [["Au", "1a", 0, 0, 0], ["As", "1b", 0, 0.5, 0.0468], ["As", "1c", 0.5, 0, 0.5063], ["As", "1d", 0.5, 0.5, 0.4513]], "relaxed_in": "r²SCAN", "starting_structure": "a calculated one from the Alexandria database"}, "ground_state": {"method": "r²SCAN", "program": "dft", "energy_above_hull_meV_per_atom": 120, "magnetic_order": "none"}, "notes_on_the_results": {"notes": ["At Au, a coarser mesh of k-points changes the gradient by 6%.", "By Löwdin's projections in the DFT code, Au's d orbitals hold 9.56 electrons, and dxy + dx²−y² − (dxz + dyz)/2 − dz² is −0.03, with z along the axis of Vzz. These counts move charge from anions to cations, so they compare only between sites with like neighbours, and to about 0.03 electron. A positive imbalance makes Vzz more positive, but uneven p orbitals, which aren't counted, often outweigh it.", "The gradient at Au is less sure than the known error says. Those of linear gold(I) were 11 to 38% too small, and those of square-planar gold(III) up to 1.9 mm/s off, most of all where the measured one is near zero.", "At As1, As2 and As3, a coarser mesh of k-points may change the gradient by up to a quarter, or by 0.04 × 10²¹ V/m² where it is small.", "Where the asymmetry is near 1, Vzz's sign and axis say little."]}, "run_times": {"this_property": ["r²SCAN single point with electric field gradients (4 atoms, 12,320 k-points): 2.5 min on 4 vCPUs (Intel Xeon).", "r²SCAN single point with electric field gradients on a coarser k-mesh as a check (4 atoms, 4,862 k-points): 2.3 min on 4 vCPUs (Intel Xeon).", "r²SCAN single point (4 atoms, 2,574 k-points): 46 s on 4 vCPUs (AMD EPYC).", "Together these used 22 vCPU-minutes."]}}